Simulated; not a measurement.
{"material": "amorphous Zr₀.₆Si₀.₄O₂ on InGaAs₂", "family": "amorphous insulators on silicon, germanium and other cubic channels", "design": {"channel": "InGaAs2", "host": "Zr", "guest": "Si", "share": 0.4, "nitrogen": 0}, "what": "one cell of amorphous Zr₀.₆Si₀.₄O₂", "formula": "Zr21O70Si14", "method": "Quenched from the melt with the learned potential PET-MAD, which also gave the vibrations, and relaxed with its cell in r²SCAN (our DFT code). The gap with vibrations is from one snapshot, so its difference from the gap at rest is noisy. A gap is at Γ. It passes over one filled level for every 20 anions, and up to as many empty ones that are spread over fewer than ten atoms. The optical permittivity is from r²SCAN in VASP.", "check_against_measurements": {"summary": "This method failed its check, against internal photoemission from one group on 12 channels and photoemission from seven groups on silicon. Between channels, a change in the insulator's conduction edge over the channel's valence edge was 0.68 eV off (root mean square), where 0.5 was allowed and predicting no change gives 0.70. A change of insulator was 0.69 eV off for electrons, against 0.64, and 0.87 for holes, against 0.92. Without silica, both were about twice as far off as predicting no change. Against internal photoemission, the conduction edges of insulators other than silica lay 0.5 eV too low on silicon, on average, and 0.5 eV too high on germanium. Barriers for holes were 0.7 eV too high on average, and Al₂O₃'s and HfO₂'s on silicon 0.9 to 2.3 eV too high. Nine of the alloy channels weren't compared, SiGe among them. The channel's gap, which the barrier for electrons subtracts, is unchecked, as are the density, the permittivity and the bonds.", "properties": {}}, "caveats": ["By our own rule, a cell is partly crystallised if its cations' strongest Bragg peak is over half a perfect crystal's. Glassy ones have 0.15 to 0.4 of it, and some lie between.", "The hybrid's gaps of these glasses can miss those of real films by about 2 eV either way. Silica's is 9.9 eV against a measured 8.9 (Afanas'ev and Stesmans, 2000)."], "quench_ps": 13.8, "partly_crystallised": false, "density_g_cm3": 3.739, "optical_permittivity_zz": 3.292, "gap_ev": {"r2scan": 4.658, "hse06": 5.81, "dielectric_dependent_pbe0": 7.122, "dielectric_dependent_pbe0_with_vibrations": 6.699}, "cations": {"Si": {"anions_around": 4.0, "median_bond_angstrom": 1.621}, "Zr": {"anions_around": 5.857, "median_bond_angstrom": 2.119}}, "largest_force_left_ev_angstrom": 0.037, "structure_from_learned_potential": {"lattice_angstrom": [[11.513, 0.0, 0.0], [0.0, 11.513, 0.0], [0.0, 0.0, 11.513]], "sites_fractional": [["O", 0.551, 0.5058, 0.6151], ["O", 0.5579, 0.9398, 0.8376], ["O", 0.9357, 0.1328, 0.9033], ["O", 0.8573, 0.3198, 0.0092], ["O", 0.7105, 0.4024, 0.3751], ["O", 0.1895, 0.5893, 0.6364], ["Si", 0.3804, 0.2305, 0.7793], ["Zr", 0.9542, 0.6032, 0.1986], ["Zr", 0.8117, 0.2263, 0.615], ["Si", 0.2307, 0.5682, 0.0664], ["Si", 0.6708, 0.5055, 0.2818], ["Si", 0.6383, 0.8514, 0.5019], ["Zr", 0.5726, 0.3986, 0.7606], ["O", 0.7765, 0.5952, 0.3118], ["O", 0.7057, 0.1499, 0.9378], ["O", 0.3336, 0.5728, 0.1704], ["Zr", 0.5324, 0.0735, 0.9428], ["O", 0.6006, 0.9801, 0.0688], ["O", 0.7401, 0.2159, 0.1857], ["Zr", 0.6332, 0.9194, 0.2187], ["O", 0.392, 0.827, 0.0713], ["O", 0.5101, 0.3025, 0.3009], ["Zr", 0.6905, 0.8487, 0.7821], ["Si", 0.9938, 0.1387, 0.4192], ["O", 0.8093, 0.0002, 0.2218], ["O", 0.2956, 0.7754, 0.7763], ["O", 0.9596, 0.7653, 0.2478], ["O", 0.103, 0.2225, 0.396], ["O", 0.9601, 0.1527, 0.1266], ["O", 0.0908, 0.2774, 0.9953], ["Zr", 0.4049, 0.6642, 0.8593], ["Zr", 0.0477, 0.4786, 0.6718], ["O", 0.5615, 0.0744, 0.2891], ["Zr", 0.8662, 0.4953, 0.446], ["O", 0.9521, 0.6122, 0.5546], ["O", 0.3183, 0.9918, 0.2244], ["O", 0.6451, 0.7365, 0.1412], ["O", 0.7155, 0.3459, 0.7056], ["Si", 0.1806, 0.3536, 0.9197], ["O", 0.9789, 0.4835, 0.3294], ["O", 0.2466, 0.4425, 0.0064], ["O", 0.6988, 0.895, 0.6194], ["O", 0.1805, 0.3764, 0.5956], ["Zr", 0.6919, 0.603, 0.018], ["O", 0.2086, 0.1404, 0.6197], ["O", 0.6744, 0.4584, 0.1466], ["O", 0.0028, 0.7567, 0.8988], ["Si", 0.3146, 0.9433, 0.0901], ["O", 0.9495, 0.1398, 0.5496], ["O", 0.2696, 0.8054, 0.4245], ["Si", 0.8104, 0.0808, 0.8658], ["O", 0.0822, 0.7887, 0.6414], ["O", 0.5308, 0.2211, 0.0776], ["Zr", 0.3899, 0.4293, 0.2819], ["O", 0.6189, 0.7089, 0.5182], ["O", 0.4014, 0.313, 0.6656], ["O", 0.9169, 0.3839, 0.5749], ["O", 0.7874, 0.1093, 0.7324], ["O", 0.5078, 0.6349, 0.9987], ["O", 0.5356, 0.5527, 0.2888], ["Si", 0.8532, 0.1349, 0.2114], ["O", 0.1131, 0.4169, 0.8173], ["O", 0.5084, 0.2439, 0.8415], ["O", 0.7985, 0.9431, 0.8813], ["O", 0.7647, 0.6979, 0.8843], ["O", 0.3966, 0.6538, 0.5776], ["Zr", 0.2434, 0.242, 0.487], ["Zr", 0.2484, 0.7659, 0.591], ["Zr", 0.6528, 0.2202, 0.348], ["Zr", 0.1587, 0.8299, 0.8828], ["O", 0.0162, 0.0114, 0.3643], ["O", 0.1919, 0.9131, 0.03], ["Si", 0.9619, 0.2269, 0.005], ["Zr", 0.3725, 0.9427, 0.4014], ["O", 0.4865, 0.8368, 0.2815], ["Si", 0.955, 0.7487, 0.6013], ["O", 0.7156, 0.8742, 0.3842], ["Si", 0.5351, 0.6457, 0.6116], ["O", 0.94, 0.5621, 0.7884], ["O", 0.3504, 0.1265, 0.4012], ["O", 0.3355, 0.415, 0.442], ["Si", 0.9006, 0.6866, 0.8329], ["O", 0.3028, 0.9394, 0.5954], ["O", 0.8539, 0.5863, 0.0651], ["Zr", 0.4131, 0.1603, 0.2038], ["O", 0.2524, 0.6655, 0.9651], ["O", 0.5148, 0.9148, 0.4928], ["O", 0.397, 0.5124, 0.7862], ["O", 0.5534, 0.7044, 0.7421], ["O", 0.6854, 0.1879, 0.5078], ["O", 0.172, 0.9737, 0.7859], ["Zr", 0.8997, 0.8873, 0.3437], ["O", 0.8676, 0.7616, 0.7129], ["O", 0.3751, 0.0611, 0.0337], ["O", 0.3091, 0.2983, 0.2101], ["Zr", 0.6829, 0.3072, 0.0325], ["Zr", 0.3263, 0.479, 0.6155], ["Si", 0.2585, 0.0319, 0.6928], ["O", 0.1083, 0.5847, 0.1276], ["O", 0.8778, 0.1852, 0.3427], ["O", 0.2787, 0.2695, 0.8651], ["O", 0.9072, 0.8255, 0.4992], ["O", 0.6424, 0.4489, 0.9194], ["O", 0.3712, 0.0907, 0.7623], ["Zr", 0.4717, 0.7039, 0.1672]]}, "structure_after_r2scan": {"lattice_angstrom": [[11.471, -0.145, 0.086], [-0.145, 11.387, -0.084], [0.086, -0.084, 11.661]], "sites_fractional": [["O", 0.5577, 0.5042, 0.6201], ["O", 0.558, 0.937, 0.8428], ["O", 0.935, 0.1422, 0.9], ["O", 0.8607, 0.3259, 0.0168], ["O", 0.7057, 0.4076, 0.3729], ["O", 0.1889, 0.5866, 0.6397], ["Si", 0.3806, 0.2275, 0.7798], ["Zr", 0.9548, 0.6018, 0.1957], ["Zr", 0.8075, 0.224, 0.6136], ["Si", 0.233, 0.5651, 0.0648], ["Si", 0.6702, 0.5122, 0.2822], ["Si", 0.6392, 0.8517, 0.5008], ["Zr", 0.5744, 0.4002, 0.7663], ["O", 0.7806, 0.6003, 0.3119], ["O", 0.7062, 0.1543, 0.9381], ["O", 0.3323, 0.5711, 0.1696], ["Zr", 0.533, 0.0736, 0.9477], ["O", 0.6013, 0.9843, 0.072], ["O", 0.7406, 0.2166, 0.1891], ["Zr", 0.6338, 0.9216, 0.2185], ["O", 0.3918, 0.8279, 0.0713], ["O", 0.5063, 0.3048, 0.3025], ["Zr", 0.6916, 0.8525, 0.7779], ["Si", 0.9922, 0.1398, 0.4186], ["O", 0.81, 0.9996, 0.2229], ["O", 0.2954, 0.7727, 0.7775], ["O", 0.9693, 0.7654, 0.2441], ["O", 0.1048, 0.2245, 0.4003], ["O", 0.9583, 0.1523, 0.1232], ["O", 0.0926, 0.2815, 0.9975], ["Zr", 0.4078, 0.6699, 0.8603], ["Zr", 0.0453, 0.4756, 0.6723], ["O", 0.5578, 0.0751, 0.2903], ["Zr", 0.8667, 0.4926, 0.4434], ["O", 0.9544, 0.6083, 0.553], ["O", 0.3163, 0.9898, 0.2267], ["O", 0.646, 0.7405, 0.1423], ["O", 0.7154, 0.3436, 0.7102], ["Si", 0.1804, 0.3548, 0.9152], ["O", 0.9782, 0.4828, 0.3256], ["O", 0.255, 0.4422, 0.9987], ["O", 0.6984, 0.8993, 0.617], ["O", 0.1804, 0.371, 0.6023], ["Zr", 0.6938, 0.6085, 0.0174], ["O", 0.2055, 0.1343, 0.6216], ["O", 0.676, 0.4645, 0.1484], ["O", 0.0011, 0.7551, 0.8924], ["Si", 0.3122, 0.9422, 0.0933], ["O", 0.9434, 0.1357, 0.5465], ["O", 0.2735, 0.7975, 0.4253], ["Si", 0.81, 0.085, 0.8646], ["O", 0.0836, 0.7901, 0.6295], ["O", 0.5329, 0.2226, 0.0822], ["Zr", 0.3867, 0.4307, 0.2878], ["O", 0.6221, 0.7073, 0.5177], ["O", 0.4051, 0.3109, 0.6685], ["O", 0.9142, 0.3808, 0.57], ["O", 0.784, 0.1088, 0.733], ["O", 0.5095, 0.6385, 0.9972], ["O", 0.5346, 0.5569, 0.2894], ["Si", 0.8536, 0.1367, 0.2124], ["O", 0.1099, 0.4195, 0.8189], ["O", 0.5049, 0.2451, 0.8466], ["O", 0.7998, 0.9456, 0.8807], ["O", 0.762, 0.6997, 0.8788], ["O", 0.4001, 0.6483, 0.5784], ["Zr", 0.2444, 0.2373, 0.492], ["Zr", 0.2511, 0.7615, 0.5906], ["Zr", 0.6492, 0.2245, 0.3481], ["Zr", 0.1602, 0.8271, 0.8863], ["O", 0.015, 0.0116, 0.3622], ["O", 0.1895, 0.9112, 0.0338], ["Si", 0.9622, 0.231, 0.0068], ["Zr", 0.3746, 0.9395, 0.4008], ["O", 0.4841, 0.8368, 0.2795], ["Si", 0.9552, 0.7477, 0.5945], ["O", 0.7144, 0.8755, 0.3822], ["Si", 0.5384, 0.6438, 0.6122], ["O", 0.9319, 0.5589, 0.7828], ["O", 0.3493, 0.1243, 0.4032], ["O", 0.3373, 0.4108, 0.4489], ["Si", 0.8971, 0.6865, 0.8258], ["O", 0.3038, 0.9357, 0.5966], ["O", 0.8555, 0.5971, 0.0618], ["Zr", 0.4113, 0.1608, 0.2066], ["O", 0.2546, 0.6662, 0.9678], ["O", 0.5144, 0.9108, 0.4915], ["O", 0.3988, 0.5156, 0.7881], ["O", 0.5552, 0.7076, 0.7397], ["O", 0.6829, 0.1897, 0.5043], ["O", 0.1705, 0.9687, 0.7878], ["Zr", 0.8994, 0.8835, 0.3405], ["O", 0.8687, 0.7615, 0.7075], ["O", 0.3742, 0.0619, 0.0378], ["O", 0.3072, 0.2985, 0.2128], ["Zr", 0.6857, 0.3111, 0.0376], ["Zr", 0.3267, 0.4753, 0.6215], ["Si", 0.2566, 0.0277, 0.6934], ["O", 0.1076, 0.5749, 0.1229], ["O", 0.8816, 0.1892, 0.3412], ["O", 0.2722, 0.2664, 0.8569], ["O", 0.904, 0.8187, 0.4927], ["O", 0.6454, 0.449, 0.9241], ["O", 0.3711, 0.0868, 0.7603], ["Zr", 0.4695, 0.7046, 0.1642]]}, "run_times": ["r²SCAN and HSE06 on the channel's crystal in our DFT code (8 atoms): 279 s on 16 vCPUs (AMD EPYC).", "melt, quench and vibrations of the glass with PET-MAD, 6 runs (105 atoms): 1,181 to 1,304 s each on 4 vCPUs (Intel Xeon).", "r²SCAN relaxation of the glass in our DFT code, 6 runs (105 atoms): 92 to 478 s each on 16 vCPUs (AMD EPYC, Intel Xeon).", "levels of the glass in our DFT code, once with HSE06 and twice with dielectric-dependent PBE0, 6 runs (105 atoms): 206 to 408 s each on 16 vCPUs (AMD EPYC, Intel Xeon).", "melt and quench of the insulator on the channel with PET-MAD, 10 runs (250 atoms): 950 to 1,869 s each on 16 vCPUs (AMD EPYC, Intel Xeon).", "r²SCAN relaxation of the stack in our DFT code, 10 runs (250 atoms): 314 to 780 s each on 16 vCPUs (AMD EPYC, Intel Xeon)."]}